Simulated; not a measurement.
{"formula": "Ca3Zn8Sn3", "space_group": "Immm", "property": "plasma frequency and Fermi velocity", "method": {"name": "r²SCAN", "program": "The DFT code and BoltzTraP2 26.3.1", "known_error": "In our tests on 28 metals, its plasma frequencies missed the measured ones by 13% in the median and were mostly too high, most of all in the magnets Fe and FeSn, at 1.7 and 2.6 times the measured."}, "notes": ["BoltzTraP2 interpolated the bands from 2236 irreducible k-points. The sums over the Fermi surface are at 300 K, without spin–orbit coupling. The plasma frequency is Drude's, unscreened. All electrons are taken to have one mean free path λ, which isn't calculated. Correlations that make electrons heavier are left out.", "The remaining notes are on the crystal's structure and ground state.", "r²SCAN puts grey tin, the reference for Sn, about 0.1 eV per atom too far below white tin, the metal (against the real difference in Mehl et al., arXiv:2010.07168). So a metal's formation energy can be about 0.1 eV too high for each Sn atom, as our fit to measured intermetallics also finds, with a wide scatter. That changes its energy above the hull only where elemental Sn is a competing phase."], "structure": {"cell": {"a": 4.305, "b": 10.303, "c": 12.984}, "sites": [["Ca", "2a", 0, 0, 0], ["Ca", "4i", 0, 0, 0.3109], ["Zn", "8l", 0, 0.2567, 0.1635], ["Zn", "8l", 0, 0.3796, 0.3326], ["Sn", "2d", 0.5, 0, 0.5], ["Sn", "4h", 0, 0.2271, 0.5]], "relaxed_in": "r²SCAN", "starting_structure": "a calculated one from the Alexandria database"}, "values": {"plasma_frequency_eV": 4.61, "rms_fermi_velocity_1e5_m_per_s": 6.8, "resistivity_times_mean_free_path_1e-16_ohm_m2": 16.8, "lowest_plasma_frequency_eV": 3.36, "highest_plasma_frequency_eV": 5.46, "resistivity_times_mean_free_path_along_best_axis_1e-16_ohm_m2": 12.2, "resistivity_times_mean_free_path_along_worst_axis_1e-16_ohm_m2": 29.1}, "ground_state": {"method": "r²SCAN", "program": "dft", "energy_above_hull_meV_per_atom": 110, "magnetic_order": "none"}, "notes_on_the_results": {"notes": ["The plasma frequency is 5.46 eV along a, 4.75 along b and 3.36 along c, with a root mean square of 4.61. On their own k-mesh, these sums have 0.36 states per eV and atom at the Fermi level.", "The resistivity times λ is 12.2 × 10⁻¹⁶ Ω m² along a, 15.9 along b and 29.1 along c, with a harmonic mean of 16.8."]}, "run_times": {"this_property": ["r²SCAN single point with band energies, 10 runs (14 atoms, 160 k-points): from 9 s (bands at 54 k-points) to 99 s (bands at 1,118 k-points) on 16 vCPUs, summing to 9.2 min.", "BoltzTraP2, band interpolation and Boltzmann transport, 5 runs (14 atoms): from 7 s (8 bands, 54 irreducible k-points) to 47 s (9 bands, 2,236 irreducible k-points) on 4 vCPUs (AMD EPYC), summing to 88 s.", "Together these used 2.5 vCPU-hours."]}}